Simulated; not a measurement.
{"formula": "CsNpSnSe3", "space_group": "P2_1/m", "property": "Mössbauer parameters", "of": {"nucleus": "237Np"}, "method": {"name": "r²SCAN+rVV10", "program": "dft", "known_error": "In our tests its isomer shifts missed 6 measured ones by 6 mm/s on average, of a range of 92."}, "notes": ["The parameters are for atoms at rest. They are calculated with harder PAW data than usual. Velocities are for the γ ray of 59.54 keV. The coupling is eQVzz, for the ground level's tabulated quadrupole moment Q of +3886 mb (Stone, IAEA, INDC(NDS)-0833, 2021).", "The isomer shift is against NpAl₂, from the density at the nucleus by a straight line that is fitted to the measured shifts of 6 sites. So few sites, of which only one is in a metal, make the known error itself unsure. The one of Np(VI) was missed by 16 mm/s when it was left out of the fit. We haven't compared this nucleus's calculated couplings with measured ones.", "Spin–orbit coupling is left out, which can move the gradients at and beside Np and Sn. In our tests it moved some heavy elements' by next to nothing, and Bi's in Bi₂Se₃ by over half.", "The gradients are those of the magnetic state, whose order, uneven filling of the orbitals or slight distortion can give a site a gradient or an asymmetry that the structure's symmetry forbids.", "The remaining notes are on the crystal's structure and ground state.", "A partly filled 5f shell has several states in r²SCAN, and a calculation can end in one that is up to 0.1 eV per atom above the lowest, with another gap and another ranking of the magnetic orders.", "The ground state's moments on neptunium are the spins alone, without the orbital moments that spin–orbit coupling brings. The real moments on neptunium, and their order, may be quite different, or they may vanish.", "r²SCAN puts the filled 5f levels of neptunium too high and the empty ones too low, so the real gap may be much wider than r²SCAN's.", "The ground state's two gaps alone don't show whether spin–orbit coupling has inverted the bands.", "With spin–orbit coupling a gap in r²SCAN+rVV10 is usually too narrow, unless the bands are inverted, so it needn't be nearer the real one than the gap without.", "r²SCAN+rVV10 can choose the wrong magnetic order, or give one to a crystal that really has none."], "caution": "The crystal's structure or ground state is in some doubt; see the notes after the results.", "structure": {"cell": {"a": 9.194, "b": 4.243, "c": 11.608, "beta": 109.53}, "sites": [["Cs", "2e", 0.231, 0.25, 0.2704], ["Np", "2e", 0.6397, 0.25, 0.1534], ["Sn", "2e", 0.1367, 0.25, 0.5605], ["Se", "2e", 0.1194, 0.25, 0.7825], ["Se", "2e", 0.5921, 0.25, 0.8939], ["Se", "2e", 0.66, 0.25, 0.4165]], "relaxed_in": "r²SCAN+rVV10", "starting_structure": "a calculated one from the Alexandria database"}, "values": {"sites": {"Np": {"isomer_shift_mm_per_s": 23, "quadrupole_coupling_mm_per_s": null}}}, "ground_state": {"method": "r²SCAN+rVV10", "program": "dft", "energy_above_hull_meV_per_atom": 20, "magnetic_order": "ferromagnetic", "kind_of_order_is_decided_in_this_method": false}, "notes_on_the_results": {"notes": ["At Np the calculation gives a quadrupole coupling eQVzz of +13.60 mm/s, from Vzz = +6.95 at 58° to its shortest bond (to Se) and η = 0.31, with Vzz in 10²¹ V/m².", "No quadrupole coupling is given as a value, since the f shell may be partly filled, and this calculation can't be relied on for which of its orbitals are filled.", "No hyperfine field is given, since at Np it usually comes mostly from the 5f electrons' orbital moment, which needs spin–orbit coupling.", "The remaining notes are on the crystal's structure and ground state.", "The magnetic order is undecided, since an order that lay near or below parallel spins in rougher runs has no final run on this structure."]}, "run_times": {"this_property": ["r²SCAN+rVV10 single point with electric field gradients (24 atoms, 48 k-points, spin-polarised, 800 eV cutoff): 17 min on 32 vCPUs (Intel Xeon)."]}}